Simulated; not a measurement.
{"formula": "Ti4TaGe3", "space_group": "I4/mcm", "property": "relaxed structure and formation energy", "method": {"name": "r²SCAN", "program": "dft", "known_error": "On alloys and other crystals with few anions or none in our tests, it missed measured formation enthalpies by 0.05 eV per atom and volumes by 1.5% on average. Its competing phases and elements may have used any of our builds. Put on one zero, their energies agreed within 0.13 meV per atom in nine of ten, but about one magnetic run in fifty ended in another state."}, "notes": ["A learned potential took the relaxation's first steps, and DFT finished it. No distortion of lower symmetry was looked for, except any that an order of spins or orbitals brings, so the crystal may be unstable against one.", "The values with spin–orbit coupling rest on a further run, with no atom moved. All the others leave it out.", "The hull is built from a list of measured and predicted phases of these elements, in the same method. Most of those were relaxed by a learned potential and then loosely by DFT, which in a few left the potential's cell as it was.", "In our tests the cohesive energies of 22 transition metals missed by 0.4 eV per atom on average, and a compound carries its elements' errors in proportion.", "The states at the Fermi level are averaged over about 0.1 eV.", "A label such as Ge1 counts that element's sites, in the structure's order.", "The formation energy is relative to ω-Ti (lower in r²SCAN than its usual form), bcc Ta and diamond Ge.", "Our list of phases has no other structure of this formula, so none was compared."], "structure": {"cell": {"a": 9.994, "c": 5.168}, "sites": [["Ti", "16k", 0.0766, 0.2215, 0], ["Ta", "4b", 0, 0.5, 0.25], ["Ge", "4a", 0, 0, 0.25], ["Ge", "8h", 0.1653, 0.6653, 0]], "relaxed_in": "r²SCAN", "before_relaxation": {"source": "a calculated one from the Alexandria database", "space_group": "I4/mcm", "cell": {"a": 10.04, "c": 5.189}, "sites": [["Ti", "16k", 0.0759, 0.2216, 0], ["Ta", "4b", 0, 0.5, 0.25], ["Ge", "4a", 0, 0, 0.25], ["Ge", "8h", 0.1661, 0.6661, 0]]}}, "values": {"formation_energy_eV_per_atom": -0.661, "energy_above_hull_meV_per_atom": 23, "cohesive_energy_eV_per_atom": 5.45, "band_gap_eV": 0.0, "states_at_fermi_level_per_eV_per_atom": 0.67, "unenhanced_sommerfeld_coefficient_mJ_per_K2_per_mol_of_atoms": 1.57, "density_g_per_cm3": 7.6, "volume_Å3_per_atom": 16.13, "magnetic_order": "none", "formation_energy_with_spin_orbit_eV_per_atom": -0.661, "band_gap_with_spin_orbit_eV": 0.0, "states_at_fermi_level_with_spin_orbit_per_eV_per_atom": 0.68, "dimensions_of_bonding": 3, "is_polar": false, "nearest_neighbours_Å": {"Ge–Ge": 2.58, "Ta–Ta": 2.58, "Ti–Ge": 2.64}, "neighbours": {"Ti": "6 Ge at 2.64 to 2.96 Å, 7 Ti at 2.85 to 3.31 Å and 2 Ta at 3.16 Å", "Ta": "2 Ta at 2.58 Å, 4 Ge at 2.67 Å and 8 Ti at 3.16 Å", "Ge1": "2 Ge at 2.58 Å and 8 Ti at 2.68 Å", "Ge2": "8 Ti (2 at 2.64, 2 at 2.67 and 4 at 2.96 Å) and 2 Ta at 2.67 Å"}, "lowest_mixture_of_other_formulas": [{"formula": "Ti5Ge3", "space_group": "P6_3/mcm", "share_of_atoms": 0.8, "formation_energy_eV_per_atom": -0.75, "structure_is_from": "the Materials Project"}, {"formula": "Ta5Ge3", "space_group": "I4/mcm", "share_of_atoms": 0.2, "formation_energy_eV_per_atom": -0.418, "structure_is_from": "our own calculations"}], "energy_above_that_mixture_meV_per_atom": 23}, "notes_on_the_results": {"notes": ["The relaxed crystal is itself among the listed phases, one from Alexandria.", "No lower state came from starting with parallel or opposed spins."]}, "run_times": {"relaxation_and_ground_state": ["The learned potential PET-MAD, first guess at the structure, which DFT may not use (16 atoms): 10 s on 4 vCPUs (Intel Xeon).", "r²SCAN single point, 7 runs (16 atoms): from 22 s to 59 s (both of those: 160 k-points, spin-polarised, light settings) on 4 vCPUs, summing to 3.6 min.", "r²SCAN single point, 4 runs (spin-polarised, light settings): from 8 s (16 atoms, 160 k-points) to 32 s (32 atoms, 80 k-points) on 16 vCPUs (AMD EPYC), summing to 76 s.", "r²SCAN relaxation (16 atoms, 160 k-points, 6 steps): 20 s on 4 vCPUs (AMD EPYC 9R45).", "r²SCAN single point with band energies (16 atoms, 160 k-points, bands at 129 k-points): 33 s on 4 vCPUs (Intel Xeon 6975P-C).", "r²SCAN single point with density of states (16 atoms, 81 k-points, 648-point k-mesh for the density of states): 22 s on 4 vCPUs (AMD EPYC).", "r²SCAN+SOC single point with density of states (16 atoms, 81 k-points, 648-point k-mesh for the density of states): 1.7 min on 4 vCPUs (AMD EPYC).", "Together these used 47 vCPU-minutes."]}}